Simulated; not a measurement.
{"film": "amorphous silicon oxycarbide with 9% C and no H", "guest": "Ag", "charge": "+1", "method": "Plane-wave PAW DFT in our DFT code, at Γ, in fixed periodic cells with one added atom of the guest. Many starts were proposed by a learned potential, and r²SCAN found every structure here, with a cutoff of 330 eV, coarse grids and a held total spin. Energies are single points at those structures, with a free spin and the program's search for lower electronic states, in r²SCAN, r²SCAN+rVV10 and PBEsol at 570 eV, and in HSE06 and DD-PBE0 at 510 eV. (The cutoffs are smooth, and the program's warnings quote their upper ends, 10% higher.) Another method may prefer another site, spin or path than r²SCAN's. DD-PBE0 is PBE0 with 1/ε∞ of exact exchange, here 0.39. A full shell with a wide gap was tested for a magnetic state only in r²SCAN. There is no spin–orbit coupling, and no thermal or zero-point term. A cell's highest filled and lowest empty Kohn–Sham levels are given where they lie at the guest, shifted for its images, which can put them outside the gap.", "cells": "The film is modelled by 5 periodic cells, with no surface, which were chosen from 12 for a low energy and a wide gap. Each was built from chosen groups, with no dangling bond, by Wooten, Winer and Weaire's bond switching on our own rough springs, at a chosen 2.3 g/cm³, so its chemistry is assumed, and a deposited film has more defects. The learned potential PET-MAD-S 1.6 then relaxed each, with or without a brief anneal, and kept whichever of 50 or more local disturbances lowered it, and r²SCAN+rVV10 relaxed it to zero stress. This record uses 3 of them.", "check_against_measurements": "This film and charge haven't been checked. In the method's main check, which it missed, singly charged ions' barriers in SiO₂ and As₂Se₃ were about a quarter too low. Six looser comparisons were from 56% too low to 31% too high, and four disputed or doubtful measurements were missed by factors of 2 to 9.", "known_errors": "Cells' barriers scatter by a median 21% of their mean. A missed chain leaves a barrier too high, and a missed site too low. Searched twice as hard from another seed, 11 barriers under 2.8 eV moved by a mean of 7% (37% at worst). Higher ones are usually too high: 11 moved by a mean of 12% (39% at worst), mostly downwards. The RPA, at r²SCAN's structures, differed from 113 full shells' barriers by a mean of 4%, and VASP's r²SCAN from 14 barriers by 1%. In cells four times as large, 9 barriers at charge +1 moved by a mean of 1.4%, and 3 other saddles weren't found again. Real films have rarer and deeper traps, and other defects, than a few small cells do.", "film_alone": {"atoms_in_a_cell": {"Si": 42, "C": 10, "O": 64}, "density_g_per_cm3": 2.38, "r²SCAN_permittivity_at_Γ_as_a_median_of_three_cells": {"static": 4.67, "optical": 2.57}, "gap_at_Γ_eV": {"r²SCAN": 5.34, "r²SCAN+rVV10": 5.29, "PBEsol": 4.69, "HSE06": 6.15, "DD-PBE0": 8.11}}, "definitions": "A cell's barrier is the highest top on the lowest chain of hops found that takes the guest from its lowest site to a site at least 10 Å away, and counts from the lowest site. The search, in r²SCAN, pulled the guest from the low sites in many directions, ran elastic bands between some of them, converged the saddles that mattered, and relaxed to both sides of each. The other methods were run only at the first site and r²SCAN's one or two highest tops, so they can miss their own highest. It's that atom's own barrier, with no field and no other defect. The charge is the whole cell's, and the barrier has no correction for its images. The film's strain energy is that of its atoms as they stand, with the guest taken away, over the untouched film. Its lasting change compares the last site with the first, each emptied and relaxed. Two of the film's atoms count as bonded up to 0.33 Å over their covalent radii's sum, unless both are Si, Ge, B or P and they share two or more N, O or C neighbours. A bond is listed as broken or made only if their distance also changes by over 0.5 Å, and a metal's contacts with metals, Si or Ge aren't listed.", "this_charge's_mean_energy_over_the_stablest_at_mid-gap_eV": {"r²SCAN": 0.0, "HSE06": 0.0}, "mean_barrier_eV": {"r²SCAN": 0.73, "r²SCAN+rVV10": 0.81, "PBEsol": 0.72, "HSE06": 0.52, "DD-PBE0": 0.55}, "methods_spread_percent_of_r²SCAN's": 40, "methods_agree_on_the_cells'_order": true, "rates": {"about": "log₁₀ of the rate a second of such a move, from each method's mean barrier, with an assumed prefactor of 10¹³ a second, no field, and the film and the charge unchanged. An error of 0.2 eV is 1.5 powers of ten at 400 °C.", "100 °C": {"r²SCAN": 3.1, "r²SCAN+rVV10": 2.1, "PBEsol": 3.3, "HSE06": 6.0, "DD-PBE0": 5.6, "r²SCAN's_slowest_and_fastest_cells": [1.1, 4.9]}, "400 °C": {"r²SCAN": 7.5, "r²SCAN+rVV10": 6.9, "PBEsol": 7.6, "HSE06": 9.1, "DD-PBE0": 8.9, "r²SCAN's_slowest_and_fastest_cells": [6.4, 8.5]}}, "by_cell": {"cell 1": {"search": "224 pulls and 7 bands met 27 sites and 13 converged saddles, in 4,786 force calls, of which the last 3,537 gained little or nothing.", "barrier_eV": {"r²SCAN": 0.88, "r²SCAN+rVV10": 0.94, "PBEsol": 0.86, "HSE06": 0.71, "DD-PBE0": 0.75, "RPA on r²SCAN's orbitals, at Γ only, with a screening cutoff of 400 eV": 0.85}, "r²SCAN": {"lowest_site": {"film's_bonds_changed": "none", "neighbours_Å": "O 2.35, O 2.39, O 2.40", "guest's_Bader_charge_e": 0.77, "cell's_moment_μB": 0, "lowest_empty_level": {"over_the_film's_valence_edge_eV": 4.19, "share_on_the_guest": 0.44}, "film's_strain_energy_eV": 0.27, "atoms_within_3.6_Å_of_the_guest_xyz": "O -2.00 -1.21 -0.19; O 0.96 1.85 -1.17; O 2.10 -0.52 1.02; O 1.20 -2.57 -0.10; O -1.33 0.13 -2.56; O 2.14 -0.27 -2.12; O -2.74 1.20 -0.64; Si 1.67 1.23 -2.51; Si -3.26 -0.19 0.03; Si 2.60 -2.03 0.54; Si -2.00 -2.79 -0.55; O -0.91 -2.95 -1.71; Si -2.45 1.32 -2.23; O 2.67 2.00 1.32"}, "highest_top": {"distance_from_the_lowest_site_Å": 5.5, "film's_bonds_changed_since_then": "none", "neighbours_Å": "O 2.34, O 2.36", "guest's_Bader_charge_e": 0.8, "cell's_moment_μB": 0, "lowest_empty_level": {"over_the_film's_valence_edge_eV": 2.55, "share_on_the_guest": 0.66}, "film's_strain_energy_eV": 0.3, "atoms_within_3.6_Å_of_the_guest_xyz": "O -1.68 -1.62 0.05; O 1.57 -1.56 -0.83; O 0.88 -2.72 1.30; Si 0.95 -2.10 -2.25; O -0.65 -2.34 -2.16; Si -3.02 -0.95 0.77; Si 2.23 -2.39 0.43; O -2.74 0.04 1.99; O -0.53 2.52 -2.35; Si -1.94 -2.73 -1.24"}, "hops": [{"top_eV": 0.73, "neighbours_at_the_top_Å": "O 2.35, O 2.48, O 2.68", "next_site_eV": 0.6, "neighbours_there_Å": "O 2.39, O 2.49, O 2.57", "guest_moves_Å": 5.0, "film's_largest_move_Å": 0.2, "lesser_sites_passed": 2}, {"top_eV": 0.88, "neighbours_at_the_top_Å": "O 2.34, O 2.36", "next_site_eV": 0.69, "neighbours_there_Å": "O 2.40, O 2.51", "guest_moves_Å": 4.0, "film's_largest_move_Å": 0.2}, {"top_eV": 0.87, "neighbours_at_the_top_Å": "O 2.40, O 2.43", "next_site_eV": 0.71, "neighbours_there_Å": "O 2.53, O 2.56, O 2.66, C 2.68, Si 2.85", "guest_moves_Å": 3.2, "film's_largest_move_Å": 0.1}], "film's_bonds_changed_at_the_end": "none", "lasting_change_in_the_film_eV": 0.0}}, "cell 2": {"search": "134 pulls and 9 bands met 24 sites and 9 converged saddles, in 4,009 force calls, until nothing was left to try.", "barrier_eV": {"r²SCAN": 0.71, "r²SCAN+rVV10": 0.83, "PBEsol": 0.7, "HSE06": 0.49, "DD-PBE0": 0.52}, "r²SCAN": {"lowest_site": {"film's_bonds_changed": "none", "neighbours_Å": "O 2.43, O 2.50, O 2.56, O 2.61, O 2.62", "guest's_Bader_charge_e": 0.77, "cell's_moment_μB": 0, "lowest_empty_level": {"over_the_film's_valence_edge_eV": 3.68, "share_on_the_guest": 0.48}, "film's_strain_energy_eV": 0.3, "atoms_within_3.6_Å_of_the_guest_xyz": "O 0.58 1.84 -1.48; O -0.63 -1.38 -1.98; O 2.01 -1.16 1.08; O -0.24 -2.59 0.26; O 1.09 0.97 2.18; O 2.00 -1.85 -1.37; O -0.98 2.99 0.23; O -1.43 1.52 2.40; Si -0.61 -2.88 -1.31; Si 2.33 -0.08 2.27; Si 2.17 1.66 -1.93; O 2.92 1.67 -0.49; Si -0.50 3.10 -1.33; Si -0.14 1.00 3.26; Si 2.95 -1.75 -0.08"}, "highest_top": {"distance_from_the_lowest_site_Å": 7.5, "film's_bonds_changed_since_then": "none", "neighbours_Å": "O 2.59, O 2.67", "guest's_Bader_charge_e": 0.84, "cell's_moment_μB": 0, "lowest_empty_level": {"over_the_film's_valence_edge_eV": 2.14, "share_on_the_guest": 0.68}, "film's_strain_energy_eV": 0.32, "atoms_within_3.6_Å_of_the_guest_xyz": "O -1.77 -1.71 -0.79; O -0.01 -0.81 -2.54; O 0.52 0.92 2.59; Si -1.43 -1.60 -2.42; O 1.20 2.15 -2.23"}, "hops": [{"top_eV": 0.54, "neighbours_at_the_top_Å": "O 2.32, O 2.65", "next_site_eV": 0.3, "neighbours_there_Å": "O 2.43, O 2.47, O 2.51", "guest_moves_Å": 3.2, "film's_largest_move_Å": 0.1}, {"top_eV": 0.69, "neighbours_at_the_top_Å": "O 2.30", "next_site_eV": 0.47, "neighbours_there_Å": "O 2.26, O 2.28", "guest_moves_Å": 4.4, "film's_largest_move_Å": 0.1}, {"top_eV": 0.71, "neighbours_at_the_top_Å": "O 2.59, O 2.67", "next_site_eV": 0.42, "neighbours_there_Å": "O 2.45, O 2.64, O 2.67", "guest_moves_Å": 4.6, "film's_largest_move_Å": 0.1, "lesser_sites_passed": 1}], "film's_bonds_changed_at_the_end": "none", "lasting_change_in_the_film_eV": 0.0}}, "cell 3": {"search": "163 pulls and 11 bands met 31 sites and 10 converged saddles, in 3,547 force calls, until nothing was left to try.", "barrier_eV": {"r²SCAN": 0.6, "r²SCAN+rVV10": 0.66, "PBEsol": 0.59, "HSE06": 0.36, "DD-PBE0": 0.37}, "r²SCAN": {"lowest_site": {"film's_bonds_changed": "none", "neighbours_Å": "O 2.36, O 2.38, O 2.50, O 2.60", "guest's_Bader_charge_e": 0.75, "cell's_moment_μB": 0, "lowest_empty_level": {"over_the_film's_valence_edge_eV": 3.75, "share_on_the_guest": 0.36}, "film's_strain_energy_eV": 0.3, "atoms_within_3.6_Å_of_the_guest_xyz": "O 0.80 -2.05 0.87; O -0.58 0.81 -2.16; O 1.27 2.15 0.21; O -0.32 -0.47 2.53; O -2.68 -0.50 -0.21; Si 0.51 -1.89 2.47; O 1.36 -0.67 -2.81; Si -0.09 -0.19 -3.34; Si 0.20 3.37 -0.09; O 2.62 0.78 2.06; Si -1.45 2.20 -2.27; Si -2.76 -2.14 -0.33; Si 2.69 2.06 1.08"}, "highest_top": {"distance_from_the_lowest_site_Å": 5.9, "film's_bonds_changed_since_then": "none", "neighbours_Å": "O 2.34, O 2.36", "guest's_Bader_charge_e": 0.81, "cell's_moment_μB": 0, "lowest_empty_level": {"over_the_film's_valence_edge_eV": 2.61, "share_on_the_guest": 0.67}, "film's_strain_energy_eV": 0.28, "atoms_within_3.6_Å_of_the_guest_xyz": "O -0.93 -1.61 1.42; O 2.07 0.36 1.07; O -1.57 -2.59 -0.71; O -1.54 0.41 2.72; Si -0.85 -1.04 2.95; Si 1.92 0.03 2.69; O 0.73 -0.93 3.19; Si -1.41 -3.05 0.83; O -0.11 3.15 1.60; O 1.71 3.08 -0.29; O 3.26 0.20 -1.37; Si 3.52 0.47 0.21"}, "hops": [{"top_eV": 0.45, "neighbours_at_the_top_Å": "O 2.31, O 2.53", "next_site_eV": 0.13, "neighbours_there_Å": "O 2.29, O 2.35, O 2.38, O 2.61", "guest_moves_Å": 3.4, "film's_largest_move_Å": 0.1}, {"top_eV": 0.6, "neighbours_at_the_top_Å": "O 2.34, O 2.36", "next_site_eV": 0.4, "neighbours_there_Å": "O 2.38, O 2.48, O 2.51", "guest_moves_Å": 4.9, "film's_largest_move_Å": 0.1}, {"top_eV": 0.53, "neighbours_at_the_top_Å": "O 2.35, O 2.41", "next_site_eV": 0.13, "neighbours_there_Å": "O 2.31, O 2.36, O 2.58, O 2.66", "guest_moves_Å": 4.2, "film's_largest_move_Å": 0.1, "lesser_sites_passed": 1}, {"top_eV": 0.44, "top_is": "a site with next to no barrier beside it", "neighbours_at_the_top_Å": "O 2.39, O 2.55, O 2.62", "next_site_eV": 0.44, "neighbours_there_Å": "O 2.39, O 2.55, O 2.62", "guest_moves_Å": 2.5, "film's_largest_move_Å": 0.1}], "film's_bonds_changed_at_the_end": "none", "lasting_change_in_the_film_eV": 0.0}}}, "run_times": ["further relaxations at one charge, in r²SCAN at the searches' cutoff, in our DFT code, 3 runs (117 atoms): 58 to 62 s each on one H100.", "a stretch of the search for hops, in r²SCAN at the searches' cutoff, in our DFT code, 3 runs (117 atoms): 418 to 588 s each on one H100.", "single points in r²SCAN, with the search for lower states, in our DFT code, 7 runs (116 to 117 atoms): 113 to 616 s each on 8 vCPUs (AMD EPYC 9755).", "single points in r²SCAN, then r²SCAN+rVV10, then PBEsol, with the search for lower states, in our DFT code, 9 runs (117 atoms): 118 to 161 s each on 8 vCPUs (AMD EPYC 9755).", "single points in HSE06, then DD-PBE0, with the search for lower states, in our DFT code, 9 runs (117 atoms): 15 to 20 s each on one H100.", "relaxations of the film with the guest taken out, in r²SCAN at the searches' cutoff, in our DFT code, 3 runs (116 atoms): 113 to 124 s each on 4 vCPUs (AMD EPYC 9755).", "single point with r²SCAN, then the RPA, in our DFT code, 3 runs (117 atoms): 47 to 48 s each on one H100."]}